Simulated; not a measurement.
{"formula": "YFe6In6", "space_group": "Immm", "property": "relaxed structure and formation energy", "method": {"name": "r²SCAN", "program": "dft", "known_error": "On magnetic metals in our tests, it missed measured formation enthalpies by 0.08 eV per atom and volumes by 2% on average. Its competing phases and elements may have used any of our builds. Put on one zero, their energies agreed within 0.13 meV per atom in nine of ten, but about one magnetic run in fifty ended in another state."}, "notes": ["A learned potential took the relaxation's first steps, and DFT finished it. No distortion of lower symmetry was looked for, except any that an order of spins or orbitals brings, so the crystal may be unstable against one.", "The hull is built from a list of measured and predicted phases of these elements, in the same method. Most of those were relaxed by a learned potential and then loosely by DFT, which in a few left the potential's cell as it was.", "In our tests the cohesive energies of 22 transition metals missed by 0.4 eV per atom on average, and a compound carries its elements' errors in proportion.", "The states at the Fermi level are averaged over about 0.1 eV.", "A label such as Fe1 counts that element's sites, in the structure's order.", "The formation energy is relative to hcp Y (ferromagnetic in r²SCAN, unlike the real metal; the moments lower that metal by about 40 meV per Y atom), ferromagnetic bcc Fe and tetragonal In.", "Our list of phases has no other structure of this formula, so none was compared.", "r²SCAN puts the magnetic metals Cr, Fe and Co too low in energy beside many of their compounds, so one that has been made can seem unstable, most of all where that element is among its competing phases. In our tests, the formation energies of CoSb, Co₂P, Zr₂Co, HfCo₂, FeGe, FeSi and Cr₃Si lay about 0.1 to 0.2 eV per atom above measured ones, but those of Pt's alloys with Cr or Fe (CrPt₃, FePt, FePt₃ and Fe₃Pt) lay about as far below.", "r²SCAN can give a metal moments that are too large, or that the real one lacks, and can choose the wrong order."], "values": {"formation_energy_eV_per_atom": -0.063, "energy_above_hull_meV_per_atom": 100, "cohesive_energy_eV_per_atom": 3.64, "band_gap_eV": 0.0, "states_at_fermi_level_per_eV_per_atom": 0.59, "unenhanced_sommerfeld_coefficient_mJ_per_K2_per_mol_of_atoms": 1.38, "density_g_per_cm3": 8.09, "volume_Å3_per_atom": 17.58, "magnetic_order": "ferromagnetic", "kind_of_order_is_decided_in_this_method": true, "net_moment_μB_per_formula_unit": 15.34, "dimensions_of_bonding": 3, "is_polar": false, "nearest_neighbours_Å": {"Fe–Fe": 2.66, "Fe–In": 2.75, "Y–In": 3.07}, "neighbours": {"Y": "8 In (2 at 3.07, 4 at 3.13 and 2 at 3.14 Å) and 12 Fe (4 at 3.48 and 8 at 3.54 Å)", "Fe1": "4 Fe at 2.66 Å, 6 In (2 at 2.78, 2 at 2.79 and 2 at 2.83 Å) and 2 Y at 3.48 Å [distorted icosahedron]", "Fe2": "4 Fe at 2.66 Å, 6 In (2 at 2.75, 2 at 2.76 and 2 at 2.82 Å) and 2 Y at 3.54 Å [icosahedron]", "In1": "6 Fe (4 at 2.82 and 2 at 2.83 Å), 7 In (1 at 2.90, 2 at 3.05 and 4 at 3.43 Å) and 1 Y at 3.14 Å", "In2": "6 Fe (4 at 2.76 and 2 at 2.79 Å), 5 In (2 at 3.05, 1 at 3.32 and 2 at 3.35 Å) and 2 Y at 3.13 Å", "In3": "6 Fe (4 at 2.75 and 2 at 2.78 Å), 1 Y at 3.07 Å and 7 In (1 at 3.22, 2 at 3.35 and 4 at 3.43 Å)"}, "lowest_mixture_of_other_formulas": [{"formula": "Fe", "share_of_atoms": 0.462}, {"formula": "YIn3", "space_group": "Pm-3m", "share_of_atoms": 0.308, "formation_energy_eV_per_atom": -0.528, "structure_is_from": "the Materials Project"}, {"formula": "In", "share_of_atoms": 0.231}], "energy_above_that_mixture_meV_per_atom": 100}, "structure": {"cell": {"a": 5.318, "b": 9.188, "c": 9.356}, "sites": [["Y", "2a", 0, 0, 0], ["Fe", "4j", 0.5, 0, 0.2402], ["Fe", "8k", 0.25, 0.25, 0.25], ["In", "4g", 0, 0.3422, 0], ["In", "4h", 0, 0.3194, 0.5], ["In", "4i", 0, 0, 0.3281]], "relaxed_in": "r²SCAN", "before_relaxation": {"source": "a calculated one from the Open Quantum Materials Database", "space_group": "Immm", "cell": {"a": 5.304, "b": 9.16, "c": 9.239}, "sites": [["Y", "2a", 0, 0, 0], ["Fe", "4j", 0.5, 0, 0.2419], ["Fe", "8k", 0.25, 0.25, 0.25], ["In", "4g", 0, 0.3411, 0], ["In", "4h", 0, 0.3217, 0.5], ["In", "4i", 0, 0, 0.3269]]}}, "notes_on_the_results": {"notes": ["The relaxed crystal is itself among the listed phases, one built by analogy with a form of YFe₆Al₆."]}, "run_times": {"relaxation_and_ground_state": ["The learned potential PET-OMat, first guess at the structure, which DFT may not use (13 atoms): 10 s on 4 vCPUs (AMD EPYC).", "r²SCAN single point, 4 runs (13 atoms): from 25 s (160 k-points, light settings) to 51 s (160 k-points, spin-polarised, light settings) on 4 vCPUs (Intel Xeon), summing to 2.5 min.", "r²SCAN single point, 14 runs (spin-polarised): from 17 s (13 atoms, 160 k-points, light settings) to 2.4 min (26 atoms, 192 k-points) on 16 vCPUs (Intel Xeon), summing to 12 min.", "r²SCAN relaxation, 4 runs (spin-polarised): from 23 s (13 atoms, 160 k-points, 5 steps) to 2.7 min (52 atoms, 40 k-points, 5 steps) on 16 vCPUs (Intel Xeon), summing to 5.8 min.", "r²SCAN single point with band energies (13 atoms, 384 k-points, bands at 204 k-points, spin-polarised): 58 s on 16 vCPUs (Intel Xeon).", "Together these used 5.3 vCPU-hours."]}}